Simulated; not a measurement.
{"material": "AgMg(110) on YB-ended YB₂(11−21) (aluminium diboride structure)", "family": "metal films on borides", "design": {"metal": "AgMg(110)", "substrate": "YB2(11-21):YB"}, "interface": "AgMg(110) on YB-ended YB₂(11−21) (aluminium diboride structure)", "metal_structure": "caesium chloride", "model": "A clean film on a clean face, at 0 K. It is strained to a common cell with at least six of its atoms to a layer, and never to a smaller one or a multiple of that, even where the two lattices match, so it usually meets the face at many different sites. The work of adhesion is the work to part them, or twice the metal's surface energy if that is less. The contact angle follows from it by the Young–Dupré equation.", "method": "r²SCAN+rVV10 with PAW at 450 eV, in the DFT code. The learned potential PET-MAD searched for the face's reconstruction and the film's placing, and DFT relaxed the lowest that it found, with the ceramic's lower half held and the film's outer layers rigid. There is no dipole correction. Each material's crystal and surface energy, and an insulator's band edges, were calculated once beforehand, and aren't among this design's timed runs.", "check_against_measurements": {"summary": "The work of adhesion was compared with published wetting, mostly read at second hand (Samsonov 1973, Passerone 2006 and 2007, and others). Nearly all is of liquid drops, whose works were divided by 0.78, the median ratio of the liquids' measured tensions to the calculated surface energies. On 18 pairs, changes were 1.21 J/m² off, against 1.36 for predicting none. All 18 were calculated to wet fully, though 13 were measured at over 90°, perhaps on oxidised faces. Each value is then twice the metal's surface energy, whatever the substrate. With one disputed pair, Cu on TiB₂, the method is no better than predicting no change. The height is unchecked. Those pairs are all on TiB₂, ZrB₂ and HfB₂, so the other borides are unchecked, as are films of Sb, Bi and compounds.", "properties": {"work of adhesion": {"bar": "missed, with an error in a change of 1.21 J/m² where at most 0.45 was allowed, and 55% of signs right where 80% were needed", "least_change_taken_as_resolved": "1.3 J/m²"}}}, "warnings": ["This face's ending names its highest atoms, or an ionic crystal's highest cation, which needn't make up its whole outer plane.", "The film is perfectly ordered, and none of its elements is let gather at a face. Its contact angle is only formal."], "caution": "Some of these results are doubtful; see the notes after them.", "work_of_adhesion_J_per_m2": 2.12, "work_to_part_J_per_m2": 2.12, "work_to_part_before_sides_relax_J_per_m2": 2.73, "work_to_part_by_PET_MAD_J_per_m2": 1.89, "given_back_as_sides_relax_J_per_m2": {"film": 0.17, "ceramic": 0.44}, "contact_angle_degrees": 19, "metal_surface_energy_J_per_m2": 1.09, "ceramic_surface_energy_mean_of_both_faces_J_per_m2": 2.2, "first_layer_above_highest_ceramic_atom_angstrom": 1.67, "first_layer_to_nearest_ceramic_atom": {"Ag–Y": {"least_angstrom": 2.93, "mean_angstrom": 3.09, "film_atoms": 3, "film_atoms_near_the_least": 2, "near_means_within_angstrom": 0.35}, "Ag–B": {"least_angstrom": 2.17, "mean_angstrom": 2.38, "film_atoms": 3, "film_atoms_near_the_least": 3, "near_means_within_angstrom": 0.35}, "Mg–Y": {"least_angstrom": 3.42, "mean_angstrom": 3.45, "film_atoms": 3, "film_atoms_near_the_least": 3, "near_means_within_angstrom": 0.35}, "Mg–B": {"least_angstrom": 2.33, "mean_angstrom": 2.5, "film_atoms": 3, "film_atoms_near_the_least": 2, "near_means_within_angstrom": 0.35}}, "in_the_top_angstrom_of_a_cell_of_the_bare_face": "2 B and 1 Y", "area_angstrom2": 47.9, "film_principal_strains": [0.0416, 0.0021], "angle_as_laid_between_film_shortest_in_plane_bond_and_face_shortest_repeat_degrees": 15.4, "k_mesh": [5, 3, 1], "crystals": ["YB₂ is indexed in P6/mmm, with a = 3.294 Å, c = 3.857 Å, as DFT relaxed it. It started from the Crystallography Open Database's entry 1510853, which PET-MAD relaxed first.", "AgMg is indexed in Pm-3m, with a = 3.288 Å, as DFT relaxed it. It started from the Crystallography Open Database's entry 1509456, which PET-MAD relaxed first."], "structure_relaxed_by_PET_MAD": {"cell_angstrom": [[-3.21, 4.718, 0.0], [-6.936, -4.718, 0.0], [0.0, 0.0, 28.247]], "elements": ["Y", "Y", "B", "B", "B", "B", "Y", "Y", "B", "B", "B", "B", "Y", "Y", "B", "B", "B", "B", "Y", "Y", "B", "B", "B", "B", "Y", "Y", "B", "B", "B", "B", "Y", "Y", "B", "B", "B", "B", "Mg", "Mg", "Mg", "Ag", "Ag", "Ag", "Mg", "Mg", "Mg", "Ag", "Ag", "Ag", "Mg", "Mg", "Mg", "Ag", "Ag", "Ag", "Mg", "Mg", "Mg", "Ag", "Ag", "Ag"], "positions_angstrom": [[-8.169, -2.111, 5.5], [-6.306, 2.607, 5.5], [-1.43, 0.062, 6.445], [-6.502, 0.062, 6.445], [-3.678, 3.37, 6.446], [-5.541, -1.348, 6.446], [-4.01, 0.721, 6.98], [-9.082, 0.721, 6.98], [-1.477, 1.304, 7.788], [-6.55, 1.304, 7.788], [-2.546, 2.871, 7.791], [-4.409, -1.847, 7.791], [-6.959, -1.275, 8.577], [-1.886, -1.275, 8.577], [-9.472, -0.692, 9.304], [-4.399, -0.692, 9.304], [-7.332, -3.838, 9.304], [-5.469, 0.88, 9.304], [-2.914, 1.448, 10.05], [-4.772, -3.262, 10.039], [-8.431, -1.121, 10.822], [-3.342, -1.135, 10.863], [-7.346, -2.669, 10.772], [-5.466, 2.024, 10.821], [-5.852, -0.546, 11.72], [-3.986, 4.165, 11.699], [-3.326, 0.062, 12.282], [-8.427, 0.093, 12.231], [-4.284, 0.887, 13.571], [-6.232, -3.787, 13.479], [-8.608, -2.577, 13.226], [-6.802, 2.128, 13.23], [-6.305, -3.125, 12.029], [-4.394, 1.566, 12.11], [-8.282, -0.119, 13.958], [-3.048, -0.133, 14.079], [-9.228, 1.634, 15.735], [-15.374, 0.284, 15.638], [-10.9, -0.963, 15.236], [-12.493, 1.174, 16.012], [-11.045, 3.815, 15.945], [-13.49, -1.767, 16.042], [-11.68, 2.583, 18.236], [-7.226, 1.041, 18.095], [-13.002, -0.401, 18.283], [-10.123, 0.167, 17.969], [-8.864, 3.393, 17.995], [-14.579, 2.008, 17.9], [-9.466, 1.848, 20.422], [-15.16, 0.275, 20.422], [-10.708, -1.297, 20.422], [-12.313, 1.062, 20.422], [-11.071, 4.207, 20.422], [-13.555, -2.084, 20.422], [-11.692, 2.634, 22.747], [-7.241, 1.062, 22.747], [-12.934, -0.511, 22.747], [-10.087, 0.275, 22.747], [-8.845, 3.421, 22.747], [-14.539, 1.848, 22.747]]}, "structure_relaxed_by_DFT": {"cell_angstrom": [[-3.21, 4.718, 0.0], [-6.936, -4.718, 0.0], [0.0, 0.0, 28.247]], "elements": ["Y", "Y", "B", "B", "B", "B", "Y", "Y", "B", "B", "B", "B", "Y", "Y", "B", "B", "B", "B", "Y", "Y", "B", "B", "B", "B", "Y", "Y", "B", "B", "B", "B", "Y", "Y", "B", "B", "B", "B", "Mg", "Mg", "Mg", "Ag", "Ag", "Ag", "Mg", "Mg", "Mg", "Ag", "Ag", "Ag", "Mg", "Mg", "Mg", "Ag", "Ag", "Ag", "Mg", "Mg", "Mg", "Ag", "Ag", "Ag"], "positions_angstrom": [[-8.169, -2.111, 5.5], [-6.306, 2.607, 5.5], [-1.43, 0.062, 6.445], [-6.502, 0.062, 6.445], [-3.678, 3.37, 6.446], [-5.541, -1.348, 6.446], [-4.01, 0.721, 6.98], [-9.082, 0.721, 6.98], [-1.477, 1.304, 7.788], [-6.55, 1.304, 7.788], [-2.546, 2.871, 7.791], [-4.409, -1.847, 7.791], [-6.959, -1.275, 8.577], [-1.886, -1.275, 8.577], [-9.472, -0.692, 9.304], [-4.399, -0.692, 9.304], [-7.332, -3.838, 9.304], [-5.469, 0.88, 9.304], [-2.917, 1.443, 10.021], [-4.774, -3.268, 10.018], [-8.426, -1.131, 10.796], [-3.349, -1.136, 10.826], [-7.364, -2.687, 10.758], [-5.487, 2.02, 10.789], [-5.855, -0.553, 11.701], [-3.989, 4.156, 11.666], [-3.33, 0.05, 12.272], [-8.432, 0.055, 12.215], [-4.334, 0.871, 13.53], [-6.293, -3.874, 13.455], [-8.63, -2.595, 13.173], [-6.826, 2.114, 13.169], [-6.297, -3.115, 12.035], [-4.392, 1.596, 12.089], [-8.304, -0.153, 13.926], [-3.13, -0.164, 14.039], [-9.199, 1.652, 15.67], [-15.374, 0.284, 15.6], [-10.855, -0.929, 15.17], [-12.496, 1.174, 15.976], [-11.016, 3.798, 15.894], [-13.453, -1.746, 15.958], [-11.678, 2.6, 18.186], [-7.216, 1.045, 18.026], [-13.023, -0.402, 18.231], [-10.137, 0.176, 17.898], [-8.865, 3.378, 17.93], [-14.561, 2.045, 17.821], [-9.475, 1.857, 20.352], [-15.168, 0.284, 20.352], [-10.717, -1.289, 20.352], [-12.322, 1.07, 20.353], [-11.08, 4.216, 20.353], [-13.564, -2.075, 20.353], [-11.701, 2.643, 22.677], [-7.249, 1.07, 22.677], [-12.943, -0.502, 22.677], [-10.096, 0.284, 22.677], [-8.854, 3.429, 22.677], [-14.547, 1.857, 22.677]]}, "notes_on_the_results": {"warnings": ["The ceramic's top, from which the height is taken, is at its highest B, and 0.47 Å above the bare face's. Of the atoms in its outer 1 Å, 4 of 4 B have risen by 0.28 to 0.47 Å and 2 of 2 Y have sunk by 0.37 Å."]}, "run_times": ["search of a film's placings with PET-MAD (60 atoms): 64 s on 16 vCPUs (Intel Xeon).", "r²SCAN+rVV10 relaxation of a slab, 5 runs (24 to 60 atoms): 37 to 439 s each on 16 vCPUs (AMD EPYC, Intel Xeon)."]}